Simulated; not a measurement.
{"formula": "C14H14N12O6Zn", "space_group": "P-1", "property": "point defect", "of": {"defect": "N vacancy", "site": ["N", "2i", 0.0029, 0.0973, 0.245]}, "method": {"name": "HSE06 supercell at one k-point, with the atoms held where r²SCAN+rVV10 left them after a search in PBEsol, and corrected for its size", "program": "VASP 6.6.1, with our DFT code for the band gap and the permittivities, and pydefect 0.10.1 for the correction", "known_error": "Seven anion vacancies' levels were 0.5 eV from measured ones on average."}, "notes": ["Only the nearest neighbours are listed, so longer bonds may be left out.", "The remaining notes are on the crystal's structure and ground state.", "The gap in r²SCAN+rVV10 is typically 20 to 30% too narrow, by our tests."], "caution": "Some of these results are doubtful; see the notes after them.", "values": {"host_band_gap_eV": 4.14, "stable_charges": [0, -1], "further_charges_may_be_stable": true, "transition_levels": [{"charges": "0/-1", "above_valence_band_eV": 2.9, "below_conduction_band_eV": 1.24}]}, "structure": {"cell": {"a": 7.336, "b": 7.934, "c": 8.598, "alpha": 90.79, "beta": 95.72, "gamma": 115.65}, "sites": [["Zn", "1a", 0, 0, 0], ["C", "2i", 0.1553, 0.2563, 0.4936], ["C", "2i", 0.1636, 0.8841, 0.7275], ["C", "2i", 0.1699, 0.7959, 0.5887], ["C", "2i", 0.1616, 0.164, 0.3561], ["C", "2i", 0.1993, 0.5989, 0.1982], ["C", "2i", 0.2153, 0.7873, 0.1438], ["C", "2i", 0.3308, 0.3354, 0.6133], ["O", "2i", 0.0553, 0.7741, 0.0635], ["O", "2i", 0.3107, 0.1684, 0.0032], ["O", "2i", 0.3739, 0.9328, 0.1838], ["N", "2i", 0.0106, 0.723, 0.4793], ["N", "2i", 0.0029, 0.0973, 0.245], ["N", "2i", 0.3517, 0.4566, 0.7333], ["N", "2i", 0.3931, 0.6037, 0.2583], ["N", "2i", 0.4735, 0.5074, 0.1868], ["N", "2i", 0.491, 0.2967, 0.6158], ["H", "2i", 0.0993, 0.5625, 0.2908], ["H", "2i", 0.1335, 0.4911, 0.1021], ["H", "2i", 0.2944, 0.9428, 0.8153], ["H", "2i", 0.2948, 0.1446, 0.3349], ["H", "2i", 0.3067, 0.7837, 0.5658], ["H", "2i", 0.359, 0.2957, 1.0497], ["H", "2i", 0.3649, 0.1005, 0.0764]], "relaxed_in": "r²SCAN+rVV10", "starting_structure": "a measured one from the Crystallography Open Database"}, "ground_state": {"method": "r²SCAN+rVV10", "program": "our DFT code", "energy_above_hull_meV_per_atom": 254, "magnetic_order": "none"}, "notes_on_the_results": {"notes": ["Charges from +3 to −1 were calculated, in a supercell of 141 atoms whose images lie 11.2 Å apart. There, at one mean-value k-point, away from Γ, VASP relaxed 16 defect structures with PBEsol, and then, with r²SCAN+rVV10, the best at each charge that the defect held. A relaxation stops, often at its first step in the second functional, once it is predicted to gain under 4 meV more in the first or 8 meV in the second, and that gain is counted. One that runs out of steps may have up to 50 meV left. The size correction (after Kumagai and Oba) uses a static permittivity of 3.0 to 4.7 by axis. Of two sites it is on the one that is lowest at a charge of +1, by 1.52 eV in PBEsol. Its other charges were started only there, and on another site its levels may differ. Of the six sites that N has, only three were calculated.", "VASP then ran HSE06 on two of the defect's structures and on the perfect cell, with the atoms held. Those are the states that were stable in r²SCAN or might become so, and the hybrid hasn't tested any other charge. The valence-band top is the perfect cell's highest level, moved by r²SCAN's step from its k-point to the true top, and the gap of 4.1 eV is HSE06's by our DFT code.", "As the Fermi level rises through the gap, the defect's charge goes from 0 to −1. (0/−1) lies 2.90 eV above the valence-band top and 1.24 eV below the conduction-band bottom. No positive state was found to be stable in the gap.", "Counting from the valence-band top, the study from r²SCAN+rVV10's energies, in the same gap, has (0/−1) at 2.81 eV.", "At a charge of 0, with one unpaired electron and 54% of the atoms' spin on two C, one H atom nearby moves 1.2 Å towards the site, and then has 1 C at 1.08 Å, and two C have formed a bond of 1.36 Å. At a charge of −1, one H atom nearby moves 1.1 Å towards the site, and then has 1 C at 1.08 Å, and two C have formed a bond of 1.41 Å.", "It didn't settle on every site, so a lower one may have been missed.", "The study in r²SCAN has this doubt. The charge +1 would be stable if its energy weren't taken to move with the valence-band top from r²SCAN to HSE06. In our runs HSE06 gave about two thirds of such defects a positive charge, so any level near that band may be wrong, and +1 may be stable.", "HSE06 often makes so wide a gap too narrow, by a few tenths of an eV or, in the widest, by over 2 eV, so levels may lie further from one edge or both than is given, and one just inside the true gap may be missed.", "The remaining notes are on the crystal's structure and ground state.", "Its volume ends 7% smaller than in the measured structure from which it began. The calculation leaves out thermal and zero-point expansion."]}, "run_times": {"this_property": ["Our DFT code, r²SCAN single point, 2 runs (47 atoms): 8 s (3×3×3 k-mesh) and 25 s (100 k-points) on 16 vCPUs (AMD EPYC).", "Our DFT code, r²SCAN single point with band energies, 3 runs (47 atoms, 3×3×3 k-mesh): from 10 s (bands at 15 k-points) to 32 s (bands at 108 k-points) on 16 vCPUs (AMD EPYC), summing to 63 s.", "Our DFT code, HSE06 single point with band energies (47 atoms, 18 k-points, bands at 4 k-points): 4.7 min on 16 vCPUs (Intel Xeon).", "Our DFT code, r²SCAN single point with band energies (47 atoms, 48 k-points, bands at 4 k-points): 6 s on 16 vCPUs (AMD EPYC).", "Our DFT code, r²SCAN DFPT Γ-point phonons, permittivity and Born charges with their ground state (47 atoms, 3×3×3 k-mesh, further k-points of its own for the field's response): 2.8 min on 16 vCPUs (Intel Xeon).", "pydefect, finite-size charge corrections, 15 runs: 2 to 4 s each on 4 vCPUs (AMD EPYC), summing to 37 s.", "Its runs, timed or not, include those on the perfect crystal, and the semilocal search for the defect's structures."]}}